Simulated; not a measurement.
{"formula": "Ge(SeO3)2", "space_group": "Pa-3", "property": "point defect", "of": {"defect": "C on O's site"}, "method": {"name": "r²SCAN supercell at one k-point, searched from several starting structures in PBEsol, corrected for its size, and set against HSE06's band edges", "program": "VASP 6.6.1, with our DFT code for the band edges and the permittivity, and pydefect 0.10.1 for the correction", "known_error": "Twenty-four acceptors' levels were 0.26 eV from measured ones on average, and mostly too deep; formation energies were 0.5 eV off for Schottky and Frenkel pairs, nearly all in halides, and a like calculation of neutral oxygen vacancies was 0.8 eV off."}, "notes": ["Each charge's spin was chosen at a k-point that splits degenerate levels, and in PBEsol unless another came close there, so a higher one may be the true one. Only the nearest neighbours are listed, so longer bonds may be left out.", "The remaining notes are on the crystal's structure and ground state.", "The gap in r²SCAN is typically 20 to 30% too narrow, by our tests."], "caution": "Some of these results are doubtful; see the notes after them.", "structure": {"cell": {"a": 7.799}, "sites": [["Ge", "4a", 0, 0, 0], ["Se", "8c", 0.3297, 0.3297, 0.3297], ["O", "24d", 0.0279, 0.7384, 0.4699]], "relaxed_in": "r²SCAN", "starting_structure": "a calculated one from the Materials Project"}, "values": {"stable_charges": null, "transition_levels": null, "formation_energy_with_fermi_level_at_valence_band_top_eV": null, "formation_energy_with_fermi_level_in_mid_gap_eV": null}, "ground_state": {"method": "r²SCAN", "program": "our DFT code", "energy_above_hull_meV_per_atom": 5, "magnetic_order": "none"}, "notes_on_the_results": {"notes": ["Charges from +4 to −2 were calculated, in a supercell of 72 atoms whose images lie 11.0 Å apart. There, at one mean-value k-point, away from Γ, VASP relaxed 26 defect structures with PBEsol, and then, with r²SCAN, the best at each charge that the defect held. A relaxation stops, often at its first step in the second functional, once it is predicted to gain under 4 meV more in the first or 8 meV in the second, and that gain is counted. One that runs out of steps may have up to 50 meV left. The size correction (after Kumagai and Oba) uses a static permittivity of 7.7.", "The band edges are HSE06's, by our DFT code, 5.1 eV apart. Aligned by the mean electrostatic potential, HSE06's valence-band top lies 0.74 eV below r²SCAN's, and its conduction-band bottom 0.44 eV above r²SCAN's, whose gap is 3.91 eV with the supercell's settings. Unless it is said below, a deep level stays put while those edges move, so its depth changes by that edge's shift.", "The defect's levels aren't settled, since at a charge of +4 the whole cell rearranged. Started from the same rearrangement, the perfect supercell gains nothing that matters in PBEsol, so the rearrangement is the defect's own, and reaches too far for this cell.", "The study goes on without counting those runs of the defect, so none of the numbers below is settled. As the Fermi level rises through the gap, the defect's charge goes from +3 to +2, then +1, then 0, then −2. (+3/+2) lies 1.78 eV above the valence-band top and 3.31 eV below the conduction-band bottom. (+2/+1) lies 2.32 eV above the valence-band top and 2.78 eV below the conduction-band bottom. (+1/0) lies 3.07 eV above the valence-band top and 2.02 eV below the conduction-band bottom. (0/−2) lies 4.16 eV above the valence-band top and 0.93 eV below the conduction-band bottom. It takes more than one electron at once (negative U), and there the charge −1 lies 0.12 eV higher.", "At a charge of −2, it has 1 Se at 1.77 Å and 1 Ge at 1.92 Å, where O had 1 Se at 1.71 Å and 1 Ge at 1.89 Å, and lies 0.5 Å off the site. At a charge of 0, it has 2 O at 1.20 to 1.27 Å, where O had 1 Se at 1.71 Å and 1 Ge at 1.89 Å (of which 1 Ge is now 2.71 Å away and 1 Se is now 1.96 Å away), and lies 0.6 Å off the site, and one O atom has moved 2.8 Å towards the defect's site. At a charge of +1, with one unpaired electron and 59% of the atoms' spin on one Se, it has 2 O at 1.20 to 1.27 Å, where O had 1 Se at 1.71 Å and 1 Ge at 1.89 Å (of which 1 Ge is now 2.81 Å away and 1 Se is now 1.98 Å away), and lies 0.7 Å off the site, and one O atom has moved 2.7 Å towards the defect's site. At a charge of +2, with two unpaired electrons and 59% of the atoms' spin on two Se, it has 2 O at 1.21 to 1.27 Å, where O had 1 Se at 1.71 Å and 1 Ge at 1.89 Å (of which 1 Ge is now 2.91 Å away and 1 Se is now 1.99 Å away), and lies 0.8 Å off the site, and one O atom has moved 2.4 Å towards the defect's site. At a charge of +3, with one unpaired electron and 59% of the atoms' spin on one Se, it has 2 O at 1.21 to 1.28 Å, where O had 1 Se at 1.71 Å and 1 Ge at 1.89 Å (of which 1 Ge is now 2.94 Å away and 1 Se is now 2.00 Å away), and lies 0.8 Å off the site, and one O atom has moved 2.4 Å towards the defect's site.", "Formation energy, not settled: 6.22 eV with the Fermi level in mid-gap (−0.42 eV at the valence-band top and 4.89 eV at the conduction-band bottom), under the conditions of growth that favour the defect most, with chemical potentials, counted from the elements at 0 K, of −1.79 eV for C and −1.15 eV for O, in equilibrium with elemental Se, solid GeO₂ from the Materials Project and solid CO₂ from the Materials Project. Where the energy is below zero, the defect would form until it had moved the Fermi level.", "At a charge of +2 the defect can capture an electron from the conduction-band bottom, which frees 2.78 eV. Its luminescence isn't settled, since its levels aren't, so these numbers are only for information. The atoms then move, by 5.1 amu^½ Å in mass-weighted distance, and give 0.71 eV to phonons, so the emission peaks at 2.07 eV. Of that relaxation, 0.27 eV is the correction for the cell's size, mostly for the ions' polarisation beyond it. The motion and its forces are only those within the cell. By the forces that set off that motion, the phonons' mean energy is 64 meV, and so the Huang–Rhys factor is 11. That makes the band 0.50 eV wide at half its height in the cold, and 0.55 eV at 300 K. The two states' parabolas cross 1.5 eV up, which is the classical barrier to capture without light. Any error in HSE06's gap passes into these energies.", "At a charge of +4 and +1 at least one starting structure didn't settle, or rearranged the whole cell, and is left out.", "These further numbers aren't settled. Another state at a charge of +4 isn't counted, since the whole cell rearranged. If it is counted, then by r²SCAN's own states, at +4, +3, +2, +1, 0, −1 and −2, (+4/+3) lies 0.79 eV above the valence-band top.", "The remaining notes are on the crystal's structure and ground state.", "The crystal lies 5 meV per atom above another structure of this formula, one from the Materials Project in space group P2_1/c."]}, "run_times": {"this_property": ["Our DFT code, r²SCAN single point (36 atoms, 3×3×3 k-mesh): 11 s on 4 vCPUs (AMD EPYC).", "Our DFT code, HSE06 single point with band energies (36 atoms, 3×3×3 k-mesh, bands at 1 k-point): 56 s on 16 vCPUs (AMD EPYC).", "Our DFT code, r²SCAN single point with band energies (36 atoms, 54 k-points, bands at 4 k-points): 21 s on 4 vCPUs (AMD EPYC).", "Our DFT code, r²SCAN DFPT Γ-point phonons, permittivity and Born charges with their ground state (36 atoms, 3×3×3 k-mesh, further k-points of its own for the field's response): 76 s on 16 vCPUs (AMD EPYC).", "pydefect, finite-size charge corrections, 31 runs: 1 to 3 s each on 4 vCPUs, summing to 68 s.", "Its runs, timed or not, include those on the perfect crystal, and any on an element, but not those behind its hull of competing phases."]}}